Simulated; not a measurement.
{"series": "On HfF₄(100) with one added HfF₄ unit, one Hf atom takes one hfac after another", "what_changes": "their number", "about": "These values are gathered from the members' own records, and the series may have further members that aren't given here. A pair of members is compared in the methods that have both. The methods disagree on it if two put it in opposite orders, each by more than any stated margin, and it's otherwise too close to tell if one is within that margin. Signs are counted likewise. A percentage is null where the mean size is within the margin. Agreement between methods doesn't show that they're right.", "quantities": [{"quantity": "the energy to take up the last ligand from its acid, in eV", "methods_and_checks": ["A model of a step in thermal atomic layer etching. Materials and reagents are varied systematically, so this pair needn't be a known or workable etch. Each value is the energy of its equation's right side less the left, so a large positive one is a very unfavourable step. What isn't in square brackets is a gas. Each gas is the one written molecule, though some would condense or form dimers, as those of Al and Ga do strongly. Plane-wave PAW DFT, with no zero-point terms. Learned potentials proposed the structures, r²SCAN+rVV10 converged them, and any other method is a single point on those. RPBE has no dispersion term, so can put a state that dispersion binds, as it does a large adsorbed molecule, far too high. This sort missed our check against the temperatures at which chlorosilanes and TiCl₄ begin to etch fluoride powders, which tests only an order. Over 17 cases, the energy of an atom's whole removal from one flat face in r²SCAN+rVV10 put 28 of 38 like pairs (74%) in the measured order, where the mark was 75% and chance gives 50%. Those cases rest on seven slabs, and no other ligand or sort of surface was tested. With two or more ligands on the atom, one search alone can miss a far lower form. "], "members": [{"member": "1", "note": "[surface] + Hhfac → [Hf with 1 hfac] + HF. It starts from a rebuilt surface, 0.09 eV below the prepared one in r²SCAN+rVV10, in which the Hf atom has 6 F as neighbours. HSE06-D3(BJ), rev-vdW-DF2 and above all RPBE put the prepared surface below the rebuilt one, which shifts their values wherever only one side is rebuilt. With 1 hfac, 1 of the surface's own F has gone to a new site, and that state's energy includes this, on which the methods can differ much. hfac is hexafluoroacetylacetonate.", "r²SCAN+rVV10": -0.57, "ωB97M-V": -0.61}, {"member": "2", "note": "[Hf with 1 hfac] + Hhfac → [Hf with 2 hfac] + HF. It starts from a rebuilt surface, 0.09 eV below the prepared one in r²SCAN+rVV10, in which the Hf atom has 6 F as neighbours. HSE06-D3(BJ), rev-vdW-DF2 and above all RPBE put the prepared surface below the rebuilt one, which shifts their values wherever only one side is rebuilt. With 1 hfac, 1 of the surface's own F has gone to a new site, and that state's energy includes this, on which the methods can differ much. With 2 hfac, 1 of the surface's own F has gone to a new site, and that state's energy includes this, on which the methods can differ much. hfac is hexafluoroacetylacetonate.", "r²SCAN+rVV10": -0.63, "HSE06-D3(BJ)": -0.5, "rev-vdW-DF2": -0.34, "RPBE": 0.53, "ωB97M-V": -0.67}, {"member": "3", "note": "[Hf with 2 hfac] + Hhfac → [Hf with 3 hfac] + HF. It starts from a rebuilt surface, 0.09 eV below the prepared one in r²SCAN+rVV10, in which the Hf atom has 6 F as neighbours. HSE06-D3(BJ), rev-vdW-DF2 and above all RPBE put the prepared surface below the rebuilt one, which shifts their values wherever only one side is rebuilt. With 2 hfac, 1 of the surface's own F has gone to a new site, and that state's energy includes this, on which the methods can differ much. With 3 hfac, 1 of the surface's own F has gone to a new site, and that state's energy includes this, on which the methods can differ much. hfac is hexafluoroacetylacetonate. Its own record lists a doubt.", "r²SCAN+rVV10": -0.17, "HSE06-D3(BJ)": 0.19, "rev-vdW-DF2": 0.13, "RPBE": 1.59, "ωB97M-V": -0.24}, {"member": "4", "note": "[Hf with 3 hfac] + Hhfac → [Hf with 4 hfac] + HF. It starts from a rebuilt surface, 0.09 eV below the prepared one in r²SCAN+rVV10, in which the Hf atom has 6 F as neighbours. HSE06-D3(BJ), rev-vdW-DF2 and above all RPBE put the prepared surface below the rebuilt one, which shifts their values wherever only one side is rebuilt. With 3 hfac, 1 of the surface's own F has gone to a new site, and that state's energy includes this, on which the methods can differ much. hfac is hexafluoroacetylacetonate. Its own record lists a doubt.", "r²SCAN+rVV10": 0.44, "HSE06-D3(BJ)": 0.71, "ωB97M-V": 0.42}]}, {"quantity": "the energy for the atom to leave with its ligands, in eV", "methods_and_checks": ["A model of a step in thermal atomic layer etching. Materials and reagents are varied systematically, so this pair needn't be a known or workable etch. Each value is the energy of its equation's right side less the left, so a large positive one is a very unfavourable step. What isn't in square brackets is a gas. Each gas is the one written molecule, though some would condense or form dimers, as those of Al and Ga do strongly. Plane-wave PAW DFT, with no zero-point terms. Learned potentials proposed the structures, r²SCAN+rVV10 converged them, and any other method is a single point on those. RPBE has no dispersion term, so can put a state that dispersion binds, as it does a large adsorbed molecule, far too high. This sort missed our check against the temperatures at which chlorosilanes and TiCl₄ begin to etch fluoride powders, which tests only an order. Over 17 cases, the energy of an atom's whole removal from one flat face in r²SCAN+rVV10 put 28 of 38 like pairs (74%) in the measured order, where the mark was 75% and chance gives 50%. Those cases rest on seven slabs, and no other ligand or sort of surface was tested. With two or more ligands on the atom, one search alone can miss a far lower form. "], "members": [{"member": "1", "note": "[Hf with 1 hfac] → [vacancy] + HfF₃(hfac). It starts from a rebuilt surface, 0.09 eV below the prepared one in r²SCAN+rVV10, in which the Hf atom has 6 F as neighbours. HSE06-D3(BJ), rev-vdW-DF2 and above all RPBE put the prepared surface below the rebuilt one, which shifts their values wherever only one side is rebuilt. With 1 hfac, 1 of the surface's own F has gone to a new site, and that state's energy includes this, on which the methods can differ much.", "r²SCAN+rVV10": 2.65, "HSE06-D3(BJ)": 2.23, "rev-vdW-DF2": 1.93, "RPBE": 0.01, "ωB97M-V": 2.71}, {"member": "2", "note": "[Hf with 2 hfac] → [vacancy] + HfF₂(hfac)₂. It starts from a rebuilt surface, 0.09 eV below the prepared one in r²SCAN+rVV10, in which the Hf atom has 6 F as neighbours. HSE06-D3(BJ), rev-vdW-DF2 and above all RPBE put the prepared surface below the rebuilt one, which shifts their values wherever only one side is rebuilt. With 2 hfac, 1 of the surface's own F has gone to a new site, and that state's energy includes this, on which the methods can differ much.", "r²SCAN+rVV10": 2.88, "HSE06-D3(BJ)": 2.4, "rev-vdW-DF2": 1.99, "RPBE": -0.41, "ωB97M-V": 2.92}, {"member": "3", "note": "[Hf with 3 hfac] → [vacancy] + HfF(hfac)₃. It starts from a rebuilt surface, 0.09 eV below the prepared one in r²SCAN+rVV10, in which the Hf atom has 6 F as neighbours. HSE06-D3(BJ), rev-vdW-DF2 and above all RPBE put the prepared surface below the rebuilt one, which shifts their values wherever only one side is rebuilt. With 3 hfac, 1 of the surface's own F has gone to a new site, and that state's energy includes this, on which the methods can differ much. Its own record lists a doubt.", "r²SCAN+rVV10": 2.98, "HSE06-D3(BJ)": 2.2, "rev-vdW-DF2": 1.9, "RPBE": -1.5, "ωB97M-V": 3.03}, {"member": "4", "note": "[Hf with 4 hfac] → [vacancy] + Hf(hfac)₄. It starts from a rebuilt surface, 0.09 eV below the prepared one in r²SCAN+rVV10, in which the Hf atom has 6 F as neighbours. HSE06-D3(BJ), rev-vdW-DF2 and above all RPBE put the prepared surface below the rebuilt one, which shifts their values wherever only one side is rebuilt. Its own record lists a doubt.", "r²SCAN+rVV10": 2.42, "HSE06-D3(BJ)": 1.42, "rev-vdW-DF2": 1.18, "ωB97M-V": 2.4}]}, {"quantity": "the energy of the whole removal from this site, in eV", "methods_and_checks": ["A model of a step in thermal atomic layer etching. Materials and reagents are varied systematically, so this pair needn't be a known or workable etch. Each value is the energy of its equation's right side less the left, so a large positive one is a very unfavourable step. What isn't in square brackets is a gas. Each gas is the one written molecule, though some would condense or form dimers, as those of Al and Ga do strongly. Plane-wave PAW DFT, with no zero-point terms. Learned potentials proposed the structures, r²SCAN+rVV10 converged them, and any other method is a single point on those. RPBE has no dispersion term, so can put a state that dispersion binds, as it does a large adsorbed molecule, far too high. This sort missed our check against the temperatures at which chlorosilanes and TiCl₄ begin to etch fluoride powders, which tests only an order. Over 17 cases, the energy of an atom's whole removal from one flat face in r²SCAN+rVV10 put 28 of 38 like pairs (74%) in the measured order, where the mark was 75% and chance gives 50%. Those cases rest on seven slabs, and no other ligand or sort of surface was tested. With two or more ligands on the atom, one search alone can miss a far lower form. "], "members": [{"member": "1", "note": "[surface] + Hhfac → [vacancy] + HfF₃(hfac) + HF. It starts from a rebuilt surface, 0.09 eV below the prepared one in r²SCAN+rVV10, in which the Hf atom has 6 F as neighbours. HSE06-D3(BJ), rev-vdW-DF2 and above all RPBE put the prepared surface below the rebuilt one, which shifts their values wherever only one side is rebuilt.", "r²SCAN+rVV10": 2.08, "HSE06-D3(BJ)": 1.49, "rev-vdW-DF2": 1.25, "ωB97M-V": 2.09}, {"member": "2", "note": "[surface] + 2 Hhfac → [vacancy] + HfF₂(hfac)₂ + 2 HF. It starts from a rebuilt surface, 0.09 eV below the prepared one in r²SCAN+rVV10, in which the Hf atom has 6 F as neighbours. HSE06-D3(BJ), rev-vdW-DF2 and above all RPBE put the prepared surface below the rebuilt one, which shifts their values wherever only one side is rebuilt.", "r²SCAN+rVV10": 1.68, "HSE06-D3(BJ)": 1.16, "ωB97M-V": 1.63}, {"member": "3", "note": "[surface] + 3 Hhfac → [vacancy] + HfF(hfac)₃ + 3 HF. It starts from a rebuilt surface, 0.09 eV below the prepared one in r²SCAN+rVV10, in which the Hf atom has 6 F as neighbours. HSE06-D3(BJ), rev-vdW-DF2 and above all RPBE put the prepared surface below the rebuilt one, which shifts their values wherever only one side is rebuilt. Its own record lists a doubt.", "r²SCAN+rVV10": 1.61, "HSE06-D3(BJ)": 1.15, "RPBE": 0.04, "ωB97M-V": 1.5}, {"member": "4", "note": "[surface] + 4 Hhfac → [vacancy] + Hf(hfac)₄ + 4 HF. It starts from a rebuilt surface, 0.09 eV below the prepared one in r²SCAN+rVV10, in which the Hf atom has 6 F as neighbours. HSE06-D3(BJ), rev-vdW-DF2 and above all RPBE put the prepared surface below the rebuilt one, which shifts their values wherever only one side is rebuilt. Its own record lists a doubt.", "r²SCAN+rVV10": 1.48, "HSE06-D3(BJ)": 1.08, "ωB97M-V": 1.29}]}, {"quantity": "the energy of the whole removal from the bulk crystal, in eV", "methods_and_checks": ["A model of a step in thermal atomic layer etching. Materials and reagents are varied systematically, so this pair needn't be a known or workable etch. Each value is the energy of its equation's right side less the left, so a large positive one is a very unfavourable step. What isn't in square brackets is a gas. Each gas is the one written molecule, though some would condense or form dimers, as those of Al and Ga do strongly. Plane-wave PAW DFT, with no zero-point terms. Learned potentials proposed the structures, r²SCAN+rVV10 converged them, and any other method is a single point on those. RPBE has no dispersion term, so can put a state that dispersion binds, as it does a large adsorbed molecule, far too high. This sort missed our check against the temperatures at which chlorosilanes and TiCl₄ begin to etch fluoride powders, which tests only an order. Over 17 cases, the energy of an atom's whole removal from one flat face in r²SCAN+rVV10 put 28 of 38 like pairs (74%) in the measured order, where the mark was 75% and chance gives 50%. Those cases rest on seven slabs, and no other ligand or sort of surface was tested. With two or more ligands on the atom, one search alone can miss a far lower form. "], "members": [{"member": "1", "note": "[Hf's share of the crystal] + Hhfac → HfF₃(hfac) + HF.", "r²SCAN+rVV10": 2.59, "HSE06-D3(BJ)": 2.27, "RPBE": 0.69, "ωB97M-V": 2.6}, {"member": "2", "note": "[Hf's share of the crystal] + 2 Hhfac → HfF₂(hfac)₂ + 2 HF.", "r²SCAN+rVV10": 2.2, "HSE06-D3(BJ)": 1.94, "rev-vdW-DF2": 1.68, "RPBE": 0.81, "ωB97M-V": 2.14}, {"member": "3", "note": "[Hf's share of the crystal] + 3 Hhfac → HfF(hfac)₃ + 3 HF. Its own record lists a doubt.", "r²SCAN+rVV10": 2.12, "HSE06-D3(BJ)": 1.92, "rev-vdW-DF2": 1.72, "RPBE": 1.31, "ωB97M-V": 2.01}, {"member": "4", "note": "[Hf's share of the crystal] + 4 Hhfac → Hf(hfac)₄ + 4 HF. Its own record lists a doubt.", "r²SCAN+rVV10": 2.0, "HSE06-D3(BJ)": 1.85, "rev-vdW-DF2": 1.68, "RPBE": 1.79, "ωB97M-V": 1.8}]}]}